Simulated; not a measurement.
{"formula": "SrIrZnGa2", "space_group": "P4/mmm", "property": "magnetic ground state among collinear orders", "method": {"name": "r²SCAN", "program": "dft", "known_error": "On metals with no moment on V to Ni or in an f shell in our tests, it told rightly whether a magnet has a net moment or is an antiferromagnet in 4 of 7, gave moments to 7 of 18 that have no magnetic order, and made weak magnets' moments several times too large. Its competing phases and elements may have used any of our builds. Put on one zero, their energies agreed within 0.13 meV per atom in nine of ten, but about one magnetic run in fifty ended in another state."}, "notes": ["The moments are spins alone, and a site's is that within a sphere whose radius is about 0.4 of its atom's shortest bond.", "The values leave out spin–orbit coupling.", "This is the lowest state found from six collinear starts."], "caution": "Some of these results are doubtful; see the notes after them.", "structure": {"cell": {"a": 4.771, "c": 4.865}, "sites": [["Sr", "1a", 0, 0, 0], ["Ir", "1d", 0.5, 0.5, 0.5], ["Zn", "1c", 0.5, 0.5, 0], ["Ga", "2e", 0, 0.5, 0.5]], "relaxed_in": "r²SCAN", "starting_structure": "a calculated one from the Alexandria database"}, "values": {"magnetic_order": "ferromagnetic", "kind_of_order_is_decided_in_this_method": false, "net_moment_μB_per_formula_unit": 0.38, "magnetisation_T": 0.04, "site_moments_μB": {"Sr": 0.06, "Ir": 0.1}, "spin_polarisation_at_fermi_level_percent": -14}, "ground_state": {"method": "r²SCAN", "program": "dft", "energy_above_hull_meV_per_atom": 87}, "notes_on_the_results": {"notes": ["Its moments are too faint for the states to be ranked, so the kind of order isn't decided.", "The polarisation is averaged over about 0.1 eV, and is negative since it favours the minority spin.", "DFT often gives a metal weak moments that the real one lacks, so this one's may not be real.", "Its states at the Fermi level have no value with spin–orbit coupling, since the ground state and the further runs with it and without it don't all have the same net moment, which may or may not be the coupling's doing."]}}